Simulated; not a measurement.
{"step": "cyclo[CCCH2CHCCHCH2CH]* → cyclo[CCCHCH2CHCCHCH]* + H*", "face": "Pt(111)", "about": "Part of a network of reactions for the thermal atomic layer deposition of Pt on itself. The slab was cut from the crystal at rev-vdW-DF2's lattice (a = 3.954 Å), and is 6.8 Å thick, with its lowest 50% of atoms held. In rev-vdW-DF2's tests of this slab with Cl, CO and an adatom, a finer k-mesh than the energies' moved an energy of adsorption by up to 0.02 eV (1.5%), a wider cell (where the site was the same) by 0.03 eV (1.7%), and more held layers by 0.04 eV (2.7%), where the percentages are of those energies' mean size.", "method": "Plane-wave PAW DFT in our DFT code. rev-vdW-DF2 made the structures and vibrations, from starts that learned potentials proposed, and r²SCAN+rVV10, optB88-vdW and RPBE are single points on those structures. optB88-vdW is close kin to rev-vdW-DF2, so their agreement shows little, and RPBE has no dispersion, so it binds large fragments too weakly. A star marks what is adsorbed. Each fragment is alone in its cell on a clean face, where a film that grows is crowded and rough. Energies are electronic, with no zero-point energy unless they say so. The slab is Pt76, with its lowest 38 atoms held, in a cell of 1.29 nm² by 22.5 Å, with a dipole correction. Its k-mesh is 2×2 shifted for structures and 3×3 shifted for energies, which are extrapolated from a Gaussian smearing of 0.2 eV. Each energy had a search for lower electronic states. rev-vdW-DF2's also tested for a magnet, and the other methods have spin only where it found one. Wavenumbers are with the slab held still, so by the reduced mass the stretch of a bond to one of its atoms is too low, by up to about half where that atom is much the lighter. Reactants and products are each at their lowest found, and apart, from runs that aren't among those timed here. Atoms count as bonded within 1.22 times the sum of their covalent radii plus 0.1 Å, and hollows of different stacking aren't told apart.", "search": "The learned potential PET-MAD began 18 scans and 40 guesses with the bonds half made, and refined the lowest, which it also tried at 24 other places. Another learned potential climbed from 32 copies of the lowest tops. DFT tried 1 of the lowest paths, and a lower one may exist. Moves between sites and conformers are taken to be faster than the step. One calculator jumped between all these structures, which is the likely cause of any warning on its trajectory's energy.", "known_errors": ["Against 15 barriers of small molecules on Ru, Rh, Ir and NiAl, derived from measurements (three are those of functionals that match molecular beams, one of them RPBE), the mean absolute error was 0.41 eV (46% of the mean size) in rev-vdW-DF2, 0.50 (55%) in r²SCAN+rVV10, 0.35 (39%) in optB88-vdW and 0.16 (18%) in RPBE. On average rev-vdW-DF2 put the 7 from the gas 0.56 eV (77%) too low, the 5 splittings on the surface 0.29 eV (31%) too low and the 3 recombinations 0.28 eV (22%) too high. In rev-vdW-DF2, 29 differences between them of over 0.2 eV (0.87 on average) were 58% off, and 86% had the right sign. So rev-vdW-DF2 missed our pass mark (0.2 eV and 25%, with differences under 50% off and 85% right in sign). RPBE met it. Trends between faces are barely tested. No measured case had a halogen, a precursor or a large ligand, or was on Mo or a silicide.", "A random 162 steps were searched again on PET-MAD alone, about three times as hard and from another seed. In rev-vdW-DF2 its top was over 0.1 eV lower (about 14% of a typical barrier) in 24, and that much higher in 11. Only 10 of the lower ones were converged saddles that lead to the products, and those were at most 0.5 eV lower.", "As a test of the program alone, VASP made r²SCAN+rVV10 single points on the same structures for 1099 steps of smaller fragments without spin. Its barriers differed from our DFT code's by a mean 0.004 eV (0.6% of their mean size), and by at most 0.03."], "outcome": "The top is a saddle that was converged on DFT's forces, with a negative curvature along its mode. DFT relaxations from its two sides gave the structures before and after it. Those could stop at 0.05 eV/Å, so either may be a shelf and no true minimum.", "top_above_the_reactants_eV": {"rev-vdW-DF2": 1.05, "r²SCAN+rVV10": 1.1, "optB88-vdW": 1.07, "RPBE": 1.1, "range": "0.05 eV, 5% of their mean size (0.05 eV without RPBE)"}, "reaction_energy_eV": {"rev-vdW-DF2": 0.11, "r²SCAN+rVV10": 0.0, "optB88-vdW": 0.21, "RPBE": 0.23, "range": "0.23 eV, 167% of their mean size (0.21 eV without RPBE)", "signs": "too near zero to tell"}, "rates": {"about": "By transition-state theory, at kT/h over the highest in free energy of the top and the two sides, with no tunnelling, diffusion or count of equivalent paths. Where two fragments meet, a constant is per site, and is to be multiplied by both coverages. The adsorbate's atoms vibrate harmonically on a rigid slab, with imaginary modes and those under 50 cm⁻¹ raised to that, which understates the entropy of what is loosely bound.", "°C": [200, 300, 400], "forward": {"rev-vdW-DF2_zero_point_change_to_the_top_eV": -0.18, "rev-vdW-DF2_prefactor_over_the_top_at_300_°C_per_s": "1.3e+13", "log10_rate_constant_per_s": {"rev-vdW-DF2": [3.8, 5.5, 6.7], "r²SCAN+rVV10": [3.2, 5.0, 6.3], "optB88-vdW": [3.5, 5.3, 6.5], "RPBE": [3.2, 5.0, 6.3], "range": [0.6, 0.5, 0.4], "range_without_RPBE": [0.6, 0.5, 0.4]}}, "backward": {"rev-vdW-DF2_zero_point_change_to_the_top_eV": -0.01, "rev-vdW-DF2_prefactor_over_the_top_at_300_°C_per_s": "7.6e+12", "log10_rate_constant_per_s": {"rev-vdW-DF2": [2.9, 4.7, 5.9], "r²SCAN+rVV10": [1.3, 3.3, 4.8], "optB88-vdW": [3.8, 5.4, 6.5], "RPBE": [3.6, 5.3, 6.4], "range": [2.5, 2.1, 1.7], "range_without_RPBE": [2.5, 2.1, 1.7]}}}, "in_rev-vdW-DF2": {"apart": {"cyclo[CCCH2CHCCHCH2CH]*": "C to 2 Pt (×3); C to 1 Pt (×3)", "cyclo[CCCHCH2CHCCHCH]*": "C to 2 Pt (×3); C to 1 Pt (×4)", "H*": "H to 3 Pt"}, "along_the_path": {"before": {"eV_against_the_top_on_the_structures_mesh": -0.13, "parting_C3–H5_Å": 1.11, "bonded": "C to 2 Pt (×3); C to 1 Pt (×2)"}, "top": {"eV_against_the_top_on_the_structures_mesh": 0.0, "parting_C3–H5_Å": 1.35, "bonded": "C to 2 Pt (×3); H to 1 Pt; C to 1 Pt (×2)"}, "after": {"eV_against_the_top_on_the_structures_mesh": -0.58, "parting_C3–H5_Å": 2.86, "bonded": "C to 2 Pt (×3); H to 1 Pt; C to 1 Pt (×2)"}}, "at_the_top": {"bonds_to_the_slab_Å": {"C1–Pt(s)": [2.03, 2.21], "C2–Pt(s)": [2.04, 2.13], "H5–Pt(s)": [1.77], "C8–Pt(s)": [2.08, 2.14], "C9–Pt(s)": [2.08], "C14–Pt(s)": [2.14]}, "own_bonds_Å": {"C1–C2": 1.44, "C2–C3": 1.51, "C3–H5": 1.35, "C3–C6": 1.41, "C6–C8": 1.43, "C8–C9": 1.49, "C9–C11": 1.54, "C1–C14": 1.49, "C11–C14": 1.53}, "bader_charge_e": -0.06, "bader_charges_e": {"C1": -0.16, "C2": -0.11, "C3": -0.01, "C6": -0.01, "C8": -0.13, "C9": -0.03, "C11": 0.05, "C14": -0.02}, "work_function_eV": {"clean": 5.95, "with_it": 4.71}, "d_band_centre_of_the_bonded_atoms_when_clean_eV": -2.18, "largest_move_of_a_slab_atom_Å": 0.22, "wavenumbers_cm-1": "662i 192 221 222 289 298 366 376 395 426 463 489 541 564 631 686 713 749 767 847 863 885 892 952 961 977 1006 1054 1084 1116 1158 1178 1234 1261 1267 1302 1314 1396 1405 2849 2946 2973 2982 3026 3055", "structure_Å": "C1 0.00 0.00 1.51; C2 1.29 -0.63 1.57; C3 2.43 -0.33 2.52; H4 2.59 -1.03 3.35; H5 3.48 -0.62 1.72; C6 2.62 1.06 2.72; H7 3.03 1.47 3.64; C8 2.22 1.94 1.66; C9 1.21 2.98 2.00; H10 1.62 3.83 2.56; C11 -0.01 2.37 2.73; H12 -0.77 3.16 2.88; H13 0.33 2.05 3.73; C14 -0.71 1.20 2.04; H15 -1.63 0.92 2.57; Pt(s) -1.06 -0.98 0.09; Pt(s) 1.41 0.82 0.02; Pt(s) 1.49 -2.09 0.16; Pt(s) 3.92 -0.48 0.01; Pt(s) 3.58 2.47 0.18; Pt(s) 0.85 3.62 0.06; Pt(s) -1.38 1.85 0.12"}}, "run_times": ["a search for a fragment's poses with the learned potential PET-MAD (91 atoms): 453 s on 16 vCPUs (AMD EPYC).", "a search for a step's saddles with the learned potential PET-MAD (91 atoms): 1,307 s on 16 vCPUs (Intel Xeon).", "rev-vdW-DF2 search for a saddle and its ends in our DFT code, with the learned potential PET-MAD choosing the steps (91 atoms): 573 s on 16 vCPUs (AMD EPYC).", "rev-vdW-DF2 relaxation of a slab in our DFT code (76 atoms): 85 s on 16 vCPUs (Intel Xeon).", "rev-vdW-DF2 single point on a slab in our DFT code, with a search for lower electronic states, 3 runs (76 to 91 atoms): 46 to 715 s each on 16 vCPUs (AMD EPYC, Intel Xeon).", "r²SCAN+rVV10 single point on a slab in our DFT code, with a search for lower electronic states, 2 runs (76 to 91 atoms): 208 to 276 s each on 16 vCPUs (AMD EPYC, Intel Xeon).", "optB88-vdW single point on a slab in our DFT code, with a search for lower electronic states, 2 runs (76 to 91 atoms): 71 to 334 s each on 16 vCPUs (AMD EPYC, Intel Xeon).", "RPBE single point on a slab in our DFT code, with a search for lower electronic states, 2 runs (76 to 91 atoms): 63 to 78 s each on 16 vCPUs (AMD EPYC).", "searches for saddles and their ends with a learned potential, and not DFT (91 atoms): 24 s on one shared H100.", "rev-vdW-DF2 force constants of an adsorbate by finite differences in our DFT code, 3 runs (91 atoms): 812 to 2,049 s each on 16 vCPUs (AMD EPYC, Intel Xeon)."]}